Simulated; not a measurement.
{"formula": "Na2NiFeF7", "space_group": "Imma", "property": "lattice thermal conductivity", "of": {"temperature_K": 300}, "method": {"name": "harmonic phonons by finite displacements in r²SCAN+U", "program": "Our DFT code for the forces and phonopy 4.13 for the interpolation, with our own scripts for the force constants and sums", "known_error": "In our tests of r²SCAN, 11 of 136 crystals with a measured structure had an imaginary mode, and in 7 crystals whose lowest mode was at 20i to 73i cm⁻¹, VASP's lay within 9 cm⁻¹ of it."}, "notes": ["Wavevectors q are in the reciprocal axes of the conventional cell. After ≡ comes the shortest equivalent one.", "The remaining notes are on the crystal's structure and ground state.", "In our tests on five chlorides and bromides, the gap in r²SCAN with a U was up to 1.5 eV too narrow. We have tested no fluoride, whose gap may be several eV too narrow.", "r²SCAN+U can choose the wrong magnetic order, or give one to a crystal that really has none."], "values": {"conductivity_W_per_m_K": null}, "structure": {"cell": {"a": 7.198, "b": 10.289, "c": 7.44}, "sites": [["Na", "4a", 0, 0, 0], ["Na", "4c", 0.25, 0.25, 0.25], ["Ni", "4d", 0.25, 0.25, 0.75], ["Fe", "4b", 0, 0, 0.5], ["F", "4e", 0, 0.25, 0.8537], ["F", "8h", 0, 0.0918, 0.2688], ["F", "16j", 0.1998, 0.1161, 0.5638]], "relaxed_in": "r²SCAN+U (U = 2.4 eV on Ni and 2.5 eV on Fe)", "starting_structure": "a calculated one from the Materials Project"}, "ground_state": {"method": "r²SCAN+U", "program": "our DFT code", "energy_above_hull_meV_per_atom": 2, "magnetic_order": "ferrimagnetic"}, "notes_on_the_results": {"notes": ["No conductivity was calculated, since the Boltzmann equation needs every phonon to be real.", "There are imaginary modes at 5 of the 5 wavevectors that were calculated. The lowest calculated mode is 57i cm⁻¹ at the zone-boundary point q = (0, 0, 1) ≡ (0, 1, 0). It has 52% of its kinetic energy on Na and 44% on F, and moves the atoms mostly along b. Na moves furthest. So the crystal would distort at 0 K, unless zero-point motion prevents it. Heat can make such a structure stable, which harmonic phonons can't show."]}, "run_times": {"this_property": ["Our DFT code, r²SCAN+U single point (22 atoms, 4×4×4 k-mesh, spin-polarised): 74 s on 4 vCPUs (Intel Xeon).", "Our DFT code, r²SCAN+U single point, 92 runs (spin-polarised): from 18 s (22 atoms, 4×4×4 k-mesh) to 1.8 min (44 atoms, 32 k-points) on 16 vCPUs, summing to 82 min.", "Our DFT code, PBEsol+U single point, 2 runs (22 atoms, spin-polarised): 20 s (45 k-points) and 33 s (5×5×5 k-mesh) on 4 vCPUs (AMD EPYC).", "Our DFT code, PBEsol+U relaxation (22 atoms, 45 k-points, spin-polarised, 5 steps): 12 s on 16 vCPUs (AMD EPYC).", "Our DFT code, PBEsol+U single point with band energies, 2 runs (22 atoms, 5×5×5 k-mesh, spin-polarised): 9 s (bands at 8 k-points) and 17 s (bands at 55 k-points) on 16 vCPUs (AMD EPYC).", "Our DFT code, PBEsol+U DFPT permittivity and Born charges with their ground state (22 atoms, 72 k-points, further k-points of its own for the field's response, spin-polarised): 48 s on 16 vCPUs (AMD EPYC).", "phonopy, phonon spectrum and thermal properties from given force constants (22 atoms): 8 s on 4 vCPUs (AMD EPYC).", "phonopy, phonon density of states from given force constants (22 atoms): 4 s on 4 vCPUs (AMD EPYC).", "Together these used 22 vCPU-hours."]}}